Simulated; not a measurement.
{"material": "amorphous Nb₀.₇Al₀.₃O₂.₂ on GaN", "family": "amorphous insulators on GaN and silicon carbide", "design": {"channel": "GaN", "host": "Nb", "guest": "Al", "share": 0.3, "nitrogen": 0}, "what": "one cell of amorphous Nb₀.₇Al₀.₃O₂.₂", "formula": "Al9Nb21O66", "method": "Quenched from the melt with the learned potential PET-MAD, which also gave the vibrations, and relaxed with its cell in r²SCAN (our DFT code). The gap with vibrations is from one snapshot, so its difference from the gap at rest is noisy. A gap is at Γ. It passes over one filled level for every 20 anions, and up to as many empty ones that are spread over fewer than ten atoms. The number of empty levels that are passed over is 0 in r²SCAN, 0 in HSE06, and in dielectric-dependent PBE0 0 at rest and 2 in the snapshot. So those four gaps may not all end on the same level. With no empty level passed over in each, and the same filled ones, the gaps would be 3.63, 4.71, 5.73 and 5.11 eV. Our DFT code is version 0.2.0, and VASP is version 6.6.1, in our patched build r10. PET-MAD gives forces in two ways, as the gradient of its energy and by a quicker direct prediction, which needn't agree with it. This cell was quenched with the gradient, and the glasses in the method's own check against measurements with the direct forces. The optical permittivity is from r²SCAN in VASP.", "check_against_measurements": {"summary": "Barriers for holes were compared with 18 photoemission values from three groups, mostly of simple oxides on GaN. A change of insulator within one group's values was 0.63 eV off, against 1.03 eV for predicting no change, but among the metal oxides alone it was hardly better than predicting no change. Barriers for electrons failed the same check (1.6 eV off, no better than no change), and oxynitrides, the interface's own dipole and the other properties are unchecked.", "properties": {"barrier for holes": {"bar": "missed, with an error in a change of 0.63 eV, where 0.5 was allowed and predicting no change gives 1.03", "least_change_taken_as_resolved": "0.65 eV"}}, "failed": {"barrier for electrons": "an error in a change of 1.63 eV, against a bar of 0.50 and 1.60 for predicting no change"}}, "known_limit": "Against 12 measured cases on GaN and SiC, ten of this method's conduction edges were within about 0.8 eV, as often high as low. MgO's was about 3 eV too low, and that of an oxide of Al and Ti 1.5 eV too high. So a change in the barrier for electrons between insulators was no better than predicting none.", "caveats": ["By our own rule, a cell is partly crystallised if its cations' strongest Bragg peak is over half a perfect crystal's. Glassy ones have 0.15 to 0.4 of it, and some lie between.", "The hybrid's gaps of these glasses can miss those of real films by about 2 eV either way. Silica's is 9.9 eV against a measured 8.9 (Afanas'ev and Stesmans, 2000), and MgO's barriers on GaN are 2.3 eV for holes and 0.1 for electrons, against a measured 1.2 and 2.8 (Supardan and colleagues, 2019)."], "quench_ps": 13.8, "partly_crystallised": false, "density_g_cm3": 3.756, "optical_permittivity_zz": 3.609, "gap_ev": {"r2scan": 3.627, "hse06": 4.707, "dielectric_dependent_pbe0": 5.728, "dielectric_dependent_pbe0_with_vibrations": 5.534}, "cations": {"Al": {"anions_around": 4.556, "median_bond_angstrom": 1.792}, "Nb": {"anions_around": 5.476, "median_bond_angstrom": 1.959}}, "largest_force_left_ev_angstrom": 0.053, "structure_from_learned_potential": {"lattice_angstrom": [[11.481, 0.0, 0.0], [0.0, 11.481, 0.0], [0.0, 0.0, 11.481]], "sites_fractional": [["O", 0.2153, 0.1837, 0.1487], ["Al", 0.4166, 0.5784, 0.5719], ["O", 0.6208, 0.7058, 0.0414], ["O", 0.3459, 0.3768, 0.9285], ["Nb", 0.9572, 0.0465, 0.8016], ["O", 0.2388, 0.1862, 0.8766], ["O", 0.7504, 0.7246, 0.3062], ["Nb", 0.659, 0.1216, 0.9997], ["O", 0.7917, 0.584, 0.1495], ["O", 0.9316, 0.988, 0.1975], ["O", 0.7705, 0.3832, 0.2633], ["O", 0.4177, 0.4431, 0.4971], ["O", 0.4965, 0.8589, 0.3642], ["O", 0.4869, 0.1721, 0.9816], ["Al", 0.5789, 0.8242, 0.9502], ["Nb", 0.3095, 0.8615, 0.0335], ["O", 0.2426, 0.3028, 0.3663], ["O", 0.6104, 0.4349, 0.0853], ["Nb", 0.6904, 0.5653, 0.001], ["O", 0.7741, 0.9541, 0.3809], ["O", 0.2022, 0.4475, 0.1717], ["O", 0.5391, 0.6511, 0.6347], ["Nb", 0.7352, 0.5627, 0.3127], ["Nb", 0.1502, 0.623, 0.9236], ["Nb", 0.1243, 0.9294, 0.54], ["O", 0.3672, 0.6807, 0.4703], ["O", 0.4364, 0.3272, 0.2432], ["O", 0.8371, 0.4045, 0.9881], ["O", 0.8236, 0.497, 0.4423], ["O", 0.0384, 0.0185, 0.9778], ["O", 0.3592, 0.8259, 0.1837], ["O", 0.6181, 0.9655, 0.9921], ["Nb", 0.8926, 0.0457, 0.3411], ["Al", 0.3964, 0.058, 0.6071], ["O", 0.8408, 0.109, 0.7132], ["Nb", 0.8652, 0.4452, 0.6141], ["O", 0.744, 0.5523, 0.6548], ["O", 0.0506, 0.9819, 0.6917], ["Nb", 0.9046, 0.343, 0.3581], ["O", 0.1772, 0.777, 0.0031], ["O", 0.4294, 0.8279, 0.9305], ["O", 0.483, 0.3458, 0.7664], ["O", 0.6983, 0.8073, 0.5562], ["O", 0.8702, 0.3534, 0.7597], ["Nb", 0.9669, 0.3572, 0.921], ["O", 0.0037, 0.227, 0.2887], ["O", 0.3062, 0.5972, 0.9217], ["O", 0.8159, 0.0899, 0.0243], ["Nb", 0.4078, 0.3085, 0.4145], ["Nb", 0.6015, 0.9188, 0.4751], ["Nb", 0.6837, 0.7025, 0.6797], ["O", 0.5868, 0.5199, 0.3095], ["O", 0.0121, 0.1969, 0.8571], ["O", 0.6704, 0.7897, 0.8283], ["O", 0.348, 0.5394, 0.7016], ["Al", 0.8484, 0.7294, 0.1824], ["Nb", 0.4072, 0.2265, 0.8575], ["O", 0.4864, 0.9333, 0.5851], ["Al", 0.8278, 0.7762, 0.8811], ["O", 0.5725, 0.5452, 0.8783], ["Nb", 0.4211, 0.4866, 0.8367], ["Al", 0.9039, 0.9633, 0.0436], ["O", 0.4025, 0.1766, 0.5059], ["O", 0.8626, 0.7448, 0.7273], ["Nb", 0.3382, 0.7824, 0.3493], ["Al", 0.6828, 0.2151, 0.4782], ["O", 0.8092, 0.1913, 0.3881], ["Al", 0.7621, 0.2389, 0.7368], ["Nb", 0.1464, 0.1447, 0.9984], ["Nb", 0.5959, 0.3407, 0.2154], ["O", 0.723, 0.2946, 0.6011], ["O", 0.0555, 0.2883, 0.0512], ["O", 0.8556, 0.8135, 0.0542], ["O", 0.813, 0.6246, 0.9147], ["Nb", 0.0984, 0.5885, 0.2234], ["O", 0.6255, 0.0773, 0.4925], ["O", 0.5842, 0.2921, 0.3919], ["Nb", 0.1523, 0.3091, 0.231], ["O", 0.094, 0.7013, 0.7969], ["O", 0.949, 0.3349, 0.5145], ["O", 0.0243, 0.449, 0.2973], ["O", 0.2636, 0.0122, 0.0224], ["Al", 0.9994, 0.6981, 0.6779], ["O", 0.6401, 0.1973, 0.1523], ["O", 0.8757, 0.9237, 0.8776], ["O", 0.0625, 0.5981, 0.0669], ["O", 0.4234, 0.1125, 0.744], ["O", 0.2271, 0.8808, 0.4041], ["O", 0.2281, 0.6649, 0.2813], ["O", 0.681, 0.2044, 0.8595], ["O", 0.0693, 0.4753, 0.8787], ["O", 0.9799, 0.695, 0.2563], ["O", 0.0727, 0.7806, 0.5711], ["O", 0.2549, 0.0017, 0.5961], ["O", 0.9805, 0.5504, 0.6355], ["O", 0.0165, 0.0125, 0.4463]]}, "structure_after_r2scan": {"lattice_angstrom": [[10.949, -0.435, 0.061], [-0.435, 11.235, -0.028], [0.061, -0.028, 11.699]], "sites_fractional": [["O", 0.2263, 0.1666, 0.1685], ["Al", 0.39, 0.5724, 0.5801], ["O", 0.6414, 0.6729, 0.0498], ["O", 0.3872, 0.3509, 0.9049], ["Nb", 0.9063, 0.0944, 0.7908], ["O", 0.2639, 0.1514, 0.891], ["O", 0.7901, 0.7352, 0.2833], ["Nb", 0.6492, 0.1185, 0.0141], ["O", 0.8201, 0.5755, 0.1412], ["O", 0.8834, 0.0123, 0.18], ["O", 0.7727, 0.384, 0.2579], ["O", 0.4266, 0.4769, 0.469], ["O", 0.5258, 0.7851, 0.3936], ["O", 0.4786, 0.0899, 0.9738], ["Al", 0.6076, 0.8088, 0.9898], ["Nb", 0.3222, 0.8374, 0.0937], ["O", 0.2274, 0.3076, 0.3706], ["O", 0.6093, 0.4142, 0.0645], ["Nb", 0.7192, 0.5434, 0.9861], ["O", 0.7373, 0.9669, 0.3834], ["O", 0.2342, 0.4438, 0.1654], ["O", 0.5058, 0.6377, 0.6726], ["Nb", 0.7522, 0.5712, 0.2964], ["Nb", 0.1738, 0.5947, 0.9127], ["Nb", 0.1007, 0.9625, 0.5519], ["O", 0.3143, 0.6869, 0.5218], ["O", 0.4246, 0.3258, 0.2365], ["O", 0.8417, 0.4008, 0.9861], ["O", 0.8369, 0.5104, 0.4251], ["O", 0.0242, 0.0404, 0.9809], ["O", 0.3704, 0.8614, 0.2404], ["O", 0.6777, 0.95, 0.0346], ["Nb", 0.8791, 0.062, 0.3281], ["Al", 0.4093, 0.0709, 0.5777], ["O", 0.7713, 0.1456, 0.7264], ["Nb", 0.8534, 0.4566, 0.6098], ["O", 0.7326, 0.5772, 0.6162], ["O", 0.9962, 0.0417, 0.6649], ["Nb", 0.9062, 0.3535, 0.3593], ["O", 0.2274, 0.6901, 0.0667], ["O", 0.4523, 0.8267, 0.9971], ["O", 0.5309, 0.3301, 0.7419], ["O", 0.6617, 0.8281, 0.6031], ["O", 0.8171, 0.3967, 0.7547], ["Nb", 0.9951, 0.3687, 0.946], ["O", 0.9926, 0.2235, 0.2856], ["O", 0.3416, 0.5835, 0.8877], ["O", 0.8172, 0.1284, 0.9711], ["Nb", 0.4013, 0.3272, 0.4092], ["Nb", 0.6011, 0.9069, 0.4767], ["Nb", 0.669, 0.6945, 0.7048], ["O", 0.5926, 0.5186, 0.2816], ["O", 0.9928, 0.2386, 0.838], ["O", 0.6729, 0.784, 0.853], ["O", 0.3376, 0.4692, 0.6851], ["Al", 0.8797, 0.7302, 0.1542], ["Nb", 0.4454, 0.1963, 0.8496], ["O", 0.4208, 0.9291, 0.5035], ["Al", 0.8416, 0.7852, 0.8814], ["O", 0.615, 0.5437, 0.8457], ["Nb", 0.4459, 0.471, 0.8052], ["Al", 0.8672, 0.9836, 0.0246], ["O", 0.3904, 0.2128, 0.5177], ["O", 0.8594, 0.7441, 0.7343], ["Nb", 0.3304, 0.7965, 0.404], ["Al", 0.6609, 0.2139, 0.4794], ["O", 0.7961, 0.1977, 0.3941], ["Al", 0.6905, 0.2834, 0.7377], ["Nb", 0.1702, 0.116, 0.0172], ["Nb", 0.5914, 0.348, 0.2082], ["O", 0.707, 0.3151, 0.5848], ["O", 0.078, 0.2746, 0.0537], ["O", 0.8753, 0.8221, 0.0348], ["O", 0.8488, 0.6284, 0.9174], ["Nb", 0.1373, 0.5879, 0.2012], ["O", 0.5831, 0.0799, 0.5258], ["O", 0.5741, 0.2866, 0.3804], ["Nb", 0.1601, 0.3051, 0.2249], ["O", 0.1026, 0.7064, 0.8253], ["O", 0.9488, 0.3504, 0.5126], ["O", 0.0377, 0.4504, 0.279], ["O", 0.2344, 0.9612, 0.0508], ["Al", 0.0077, 0.7036, 0.7016], ["O", 0.6376, 0.1899, 0.1572], ["O", 0.8622, 0.9434, 0.8619], ["O", 0.0683, 0.5224, 0.036], ["O", 0.442, 0.0973, 0.7255], ["O", 0.1976, 0.8814, 0.4231], ["O", 0.2463, 0.6587, 0.3018], ["O", 0.6314, 0.225, 0.8824], ["O", 0.1046, 0.4588, 0.8384], ["O", 0.0249, 0.7024, 0.2038], ["O", 0.0743, 0.8151, 0.6141], ["O", 0.2429, 0.0366, 0.5961], ["O", 0.9857, 0.5624, 0.6399], ["O", 0.9978, 0.0095, 0.4205]]}, "run_times": ["r²SCAN and HSE06 on the channel's crystal in our DFT code (4 atoms): 11 s on 16 vCPUs (Intel Xeon).", "melt and quench of the insulator on the channel with PET-MAD, 10 runs (286 atoms): 745 to 2,671 s each on 16 vCPUs (AMD EPYC, Intel Xeon).", "r²SCAN relaxation of the stack in our DFT code, 10 runs (376 atoms): 476 to 778 s each on 16 vCPUs (AMD EPYC, Intel Xeon).", "melt, quench and vibrations of the glass with PET-MAD, on its energy's gradient, 6 runs (96 atoms): 3,819 to 3,945 s each on 4 vCPUs (AMD EPYC).", "r²SCAN relaxation of the glass in our DFT code, 6 runs (96 atoms): 129 to 460 s each on 16 vCPUs (AMD EPYC, Intel Xeon).", "levels of the glass in our DFT code, once with HSE06 and twice with dielectric-dependent PBE0, 6 runs (96 atoms): 182 to 456 s each on 16 vCPUs (AMD EPYC, Intel Xeon)."]}